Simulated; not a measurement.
{"film": "amorphous In–Ga–Zn oxide (In:Ga:Zn = 10:1:1)", "defect": "one added F", "series": "Added F atoms in amorphous In–Ga–Zn oxide (In:Ga:Zn = 10:1:1), from site to site", "method": "Plane-wave PAW DFT in our DFT code, at the one k-point (¼, ¼, ¼) and at the film's own fixed lattice. r²SCAN found the structures, with the middle of a smooth cutoff at 330 eV in the searches and then at 540 eV. HSE06, DD-PBE0 and HISS are single points at those structures, at 510 eV. DD-PBE0 has 1/ε∞ = 0.25 of exact exchange, by the film's calculated ε∞, and HISS is a double range-separated hybrid. An even number of electrons was relaxed without spin, and then tested for a lower magnetic state in r²SCAN, but not in the hybrids. \"HSE06, relaxed\" is no single point, but has each structure converged again in HSE06. At each charge DFT relaxed starting structures about the site. Where a first round of those gave a form of the wanted sort, with an even number of electrons, a learned potential proposed more. The lowest form of that sort was taken, which needn't be the lowest in the cell. Where hops were searched, it then settled, step by step, into any lower minimum that it reaches with its charge kept, either over less than 0.2 eV or, if that minimum is no hop away, by a way no higher than its lowest hop. The film wasn't annealed about it. Only the ion F⁻ was searched, between the film's atoms or in the place of an O that it pushes out. The first starts lay within about 3.5 Å of the chosen O, and were followed wherever they relaxed to. A formation energy has the Fermi level at the same method's conduction edge, counts F from ½F₂ at rest, and has Kumagai and Oba's correction for a charge's images. The edges are from a 2×2×2 mesh through Γ. Electrons that spread over more than a quarter of the atoms are the band's, and give no value. Atoms' charges and spins, lengths and harmonic wavenumbers are r²SCAN's, the last with all but the defect's own atoms held. A free energy adds the ideal gases, those atoms' modes and an O₂'s spin states, less the chosen O's three modes for each O of the film that those atoms include or replace, and no other change in the film's vibrations or edges. To see whether the glass itself had relaxed, each of r²SCAN's forms was undone and relaxed, which can miss a gain. A form one hop away wasn't, and may include one. It's the end of a hop that was recorded, and others may end lower. In, Ga and Zn count as bonded to O, F or N within 2.65, 2.35 and 2.5 Å, and to Cl within 0.35 more. Two anions are bonded within 2.1 Å, or 2.3 with Cl. A metal's count of O leaves out an added O₂. Its bond to O is broken or made if it passes that length by 0.15 Å on both sides. Coordinates are in Å from the middle of the defect's anions, or from the O that has most of a lone hole, as are a form's distances to the chosen site and to other forms. The film's change leaves out any atom that is added or taken out, with its bonds.", "film's_making": "The film is modelled by 7 cubic, periodic and stoichiometric cells of 177 atoms, with no surface and no hydrogen of their own. A learned potential cooled each from a melt, at 30 K/ps from 1,900 to 700 K, at no pressure. Most compositions were cooled more slowly, but those like this one then tend to crystallise. 1 more of this film's cells was dropped for beginning to crystallise. r²SCAN relaxed the cells to zero pressure, though a cube keeps a shear stress of about 1 GPa, and aged them: it put a vacancy (neutral, and +2) or a proton at each O, or a hydride beside each metal atom, relaxed, undid that and relaxed again, and kept any form that was over 0.04 eV lower with no O–O or metal–metal bond. A wider search can still find lower ones. A sputtered or ALD film isn't made so, and its structure may differ.", "known_errors": "At 30 sites of ten such defects in three compositions, r²SCAN's search was repeated with up to twice the starts and other random shakes. Of their 55 forms, 51 kept their energy within 0.05 eV. The other four differed by 0.3 to 0.5 eV (20 to 35% of r²SCAN's mean gap), two each way, so a search can miss a lower form. In cells four times as large, relaxed again in r²SCAN at the lower cutoff and with no new search, 55 formation energies moved by 0.13 eV, and 39 levels by 0.12 (root mean squares; both about 9% of that gap). Those of charged added O, of two holes and of two trapped electrons moved by up to 0.5. At the same structures, 16 r²SCAN levels differed in VASP by 0.04 eV, and 47 formation energies by 0.08 (root mean squares; 3 and 6% of that gap).", "lab_check": "No energy or level of this defect in an amorphous film was compared with a measurement, so those and their trends with composition are unchecked. In crystals, the enthalpies of making ZnF₂ and GaF₃ from their metals' oxides and F₂, with O₂ given off, were compared with measured ones, at 298 K and with r²SCAN's harmonic modes. HSE06's were 2.5% off (0.05 eV for each F; a root mean square), within our bar of 0.2 eV, r²SCAN's and DD-PBE0's 3%, and HISS's 6%. HSE06's gap of amorphous InGaZnO₄ is 21% under measured ones, and DD-PBE0's and HISS's are 8 to 9% over.", "cell": {"atoms": "In60 Ga6 Zn6 O105", "side_Å": 13.35, "film's_density_g/cm³": 6.57}, "site": "cell 5, site 176, an O that was chosen at random, apart from its cell's others", "cell's_gap_eV": {"r²SCAN": 0.99, "HSE06": 2.01, "DD-PBE0": 2.7, "HISS": 2.91, "HSE06, relaxed": 2.12}, "calculated_static_permittivity_in_the_correction": 14.6, "charges": [{"charge": "−1", "starting_structures": "45", "it_is": "a fluoride ion", "its_anions": [{"atom": "F", "its_metals_(and_how_many_O_each_has)": "In at 2.24 Å (5 O), Zn at 2.40 Å (4 O), In at 2.51 Å (5 O), In at 2.64 Å (5 O)", "Bader_charge_e": -0.82}], "from_the_chosen_site_Å": 2.58, "film's_change": {"furthest_move": "In by 0.60 Å", "move_over_0.5_Å": "1 In", "bonds_broken": "1 In–O and 1 Zn–O", "bonds_made": "2 In–O"}, "atoms_within_3.5_Å_xyz": "F 0.00 0.00 0.00; In -0.28 0.30 2.20; Zn -1.93 -1.41 -0.27; In -2.03 1.48 0.02; O -2.23 -0.29 1.30; O -2.03 0.05 -1.66; In 1.62 -0.35 -2.05; O 1.73 0.74 1.99; Ga 2.74 0.31 0.51; O 2.51 -1.37 -0.24; O 2.36 1.36 -1.03; O -0.93 -2.83 0.60; O -1.15 2.25 1.82; O 0.53 -2.28 -2.18; O -1.12 2.81 -1.21; In 1.07 -3.17 -0.26; O 0.16 0.17 -3.48", "its_own_atoms'_wavenumbers_cm⁻¹": [283, 275, 157], "formation_energy_eV": {"r²SCAN": -3.19, "HSE06": -3.12, "DD-PBE0": -3.45, "HISS": -3.86, "HSE06, relaxed": -3.17}, "of_which_the_images'_correction_in_r²SCAN_eV": 0.05, "to_add_for_a_free_energy_eV": {"against": "1 bar of F₂", "100 °C": 0.31, "250 °C": 0.42}}], "note_on_the_runs": "A run of rough relaxations has up to four, with the time of all and the steps of the longest.", "run_times": ["rough r²SCAN relaxations of a search, in our DFT code, 13 runs (177 to 178 atoms): 108 to 974 s each on 4 vCPUs (AMD EPYC, Intel Xeon).", "relaxations with a learned potential, and not DFT (178 atoms): 9 s on one shared H100.", "r²SCAN relaxation and single point, in our DFT code, 2 runs (177 to 178 atoms): 412 to 421 s each on 8 vCPUs (AMD EPYC 9755).", "single points in HSE06, DD-PBE0, HISS, with the search for lower states, in our DFT code (178 atoms): 47 s on one H100.", "HSE06 relaxation and single point, in our DFT code (178 atoms): 24 s on one H100.", "r²SCAN force constants by finite differences, in our DFT code, 2 runs (177 to 178 atoms): 199 to 472 s each on 8 vCPUs (AMD EPYC, AMD EPYC 9755).", "the molecule F₂ in each method, with its modes, in our DFT code (2 atoms): 194 s on 8 vCPUs (AMD EPYC 9755).", "rough r²SCAN relaxations of a search, in our DFT code (177 atoms): 34 s on 8 vCPUs (AMD EPYC).", "r²SCAN relaxation and single point, in our DFT code (177 atoms): 12 s on one H200.", "single points in HSE06, DD-PBE0, HISS, with the search for lower states, in our DFT code (177 atoms): 42 s on one H200.", "HSE06 relaxation and single point, in our DFT code (177 atoms): 22 s on one H200.", "single points in r²SCAN, HSE06, DD-PBE0, HISS, with the search for lower states, in our DFT code (177 atoms): 136 s on one H200.", "single points in HSE06, with the search for lower states, in our DFT code (177 atoms): 42 s on one H200."]}